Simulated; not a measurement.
{"material": "amorphous Mg₀.₈Al₀.₂O₁.₁ on Si", "family": "amorphous insulators on silicon, germanium and other cubic channels", "design": {"channel": "Si", "host": "Mg", "guest": "Al", "share": 0.2, "nitrogen": 0}, "what": "one periodic stack of amorphous Mg₀.₈Al₀.₂O₁.₁ and Si(001), with two interfaces", "formula": "Al14Mg56O93Si88", "method": "A stack is periodic, with two abrupt interfaces on Si(001), and has no native oxide, interlayer, hydrogen or fixed charge. The insulator has just enough extra anions to take the electrons of the faces' cut bonds. The insulator was melted and quenched between the faces by the learned potential PET-MAD, with every mass set to 25 u, under restraints that keep the channel whole, its back bonds free of anions, the anions apart and the film unpolarised. Then r²SCAN relaxed it for up to about eight steps at one k-point, with the channel's inner planes held, and lined up the two sides by the potentials at their atoms. The insulator's edges are medians over 6 cells of the glass alone, which PET-MAD quenched and r²SCAN relaxed. They are from PBE0 with 1/ε∞ of exact exchange, in one snapshot of PET-MAD's zero-point and 300 K vibrations. The channel's edges are HSE06's at r²SCAN's lattice, with the valence edge raised as spin–orbit coupling raises r²SCAN's. The code is our DFT code, but for the channel's lattice and spin–orbit shift and the glass's ε∞, which are VASP's.", "check_against_measurements": {"summary": "This method failed its check, against internal photoemission from one group on 12 channels and photoemission from seven groups on silicon. Between channels, a change in the insulator's conduction edge over the channel's valence edge was 0.68 eV off (root mean square), where 0.5 was allowed and predicting no change gives 0.70. A change of insulator was 0.69 eV off for electrons, against 0.64, and 0.87 for holes, against 0.92. Without silica, both were about twice as far off as predicting no change. Against internal photoemission, the conduction edges of insulators other than silica lay 0.5 eV too low on silicon, on average, and 0.5 eV too high on germanium. Barriers for holes were 0.7 eV too high on average, and Al₂O₃'s and HfO₂'s on silicon 0.9 to 2.3 eV too high. Nine of the alloy channels weren't compared, SiGe among them. The channel's gap, which the barrier for electrons subtracts, is unchecked, as are the density, the permittivity and the bonds.", "properties": {}}, "caveats": ["The potential feels no long-range field, and it sets where the ions near the interface end up, and so the interface's dipole. Melting eight pairs again in r²SCAN moved their mean barriers by up to 0.7 eV, and the standard errors leave that out.", "A stack has a gap if r²SCAN gives it over 0.3 eV at its one k-point. The others are averaged in, and the mean is unsound if they are the majority.", "By our own rule, a cell is partly crystallised if its cations' strongest Bragg peak is over half a perfect crystal's. Glassy ones have 0.15 to 0.4 of it, and some lie between.", "The hybrid's gaps of these glasses can miss those of real films by about 2 eV either way. Silica's is 9.9 eV against a measured 8.9 (Afanas'ev and Stesmans, 2000)."], "against_photoemission": "This very pair wasn't compared. In the check's MgO on Si, the insulator's conduction edge over the channel's valence edge is 0.80 eV below one group's measured value, and the barrier for holes is 0.31 eV above what follows from that group's gap of the insulator. This design may miss by another amount.", "this_stack": {"electron_barrier_ev": 2.217, "hole_barrier_ev": 2.733, "r2scan_gap_at_one_k_point_ev": 0.03}, "mean_of_all_stacks": {"electron_barrier_ev": 1.665, "hole_barrier_ev": 3.286, "percent_with_a_gap": 90.0}, "partly_crystallised": false, "strongest_bragg_peak_of_the_cations": 0.198, "mean_atom_of_the_channel_faces": {"bonds_to_insulator_anions": 1.938, "bonds_to_insulator_cations": 0.188, "bonds_along_the_face": 0.125, "share_with_under_four_bonds": 0.0}, "largest_force_left_ev_angstrom": 0.186, "quench_ps": 14.1, "structure_from_learned_potential": {"lattice_angstrom": [[10.88, 0.0, 0.0], [0.0, 10.88, 0.0], [0.0, 0.0, 31.365]], "sites_fractional": [["Si", 0.9761, 0.9728, 0.4415], ["Si", 0.2658, 0.2743, 0.4346], ["Si", 0.0108, 0.5357, 0.4343], ["Si", 0.2296, 0.7302, 0.4336], ["Si", 0.5131, 0.0303, 0.4346], ["Si", 0.7253, 0.235, 0.43], ["Si", 0.4862, 0.4694, 0.4375], ["Si", 0.7691, 0.7682, 0.4307], ["Si", 0.1197, 0.382, 0.3938], ["Si", 0.3701, 0.1302, 0.3904], ["Si", 0.1201, 0.876, 0.3932], ["Si", 0.3748, 0.6173, 0.3939], ["Si", 0.6184, 0.3734, 0.3874], ["Si", 0.8759, 0.1193, 0.3945], ["Si", 0.6194, 0.8792, 0.3931], ["Si", 0.8759, 0.6315, 0.3865], ["Si", 0.9985, 0.2495, 0.35], ["Si", 0.247, 0.9989, 0.3486], ["Si", 0.0033, 0.755, 0.3455], ["Si", 0.249, 0.499, 0.348], ["Si", 0.4962, 0.2478, 0.3452], ["Si", 0.7497, 0.9995, 0.3483], ["Si", 0.4972, 0.7482, 0.3496], ["Si", 0.7489, 0.4999, 0.3465], ["Si", 0.125, 0.125, 0.3035], ["Si", 0.375, 0.375, 0.3035], ["Si", 0.125, 0.625, 0.3035], ["Si", 0.375, 0.875, 0.3035], ["Si", 0.625, 0.125, 0.3035], ["Si", 0.875, 0.375, 0.3035], ["Si", 0.625, 0.625, 0.3035], ["Si", 0.875, 0.875, 0.3035], ["Si", 0.0, 0.0, 0.2602], ["Si", 0.25, 0.25, 0.2602], ["Si", 0.0, 0.5, 0.2602], ["Si", 0.25, 0.75, 0.2602], ["Si", 0.5, 0.0, 0.2602], ["Si", 0.75, 0.25, 0.2602], ["Si", 0.5, 0.5, 0.2602], ["Si", 0.75, 0.75, 0.2602], ["Si", 0.125, 0.375, 0.2168], ["Si", 0.375, 0.125, 0.2168], ["Si", 0.125, 0.875, 0.2168], ["Si", 0.375, 0.625, 0.2168], ["Si", 0.625, 0.375, 0.2168], ["Si", 0.875, 0.125, 0.2168], ["Si", 0.625, 0.875, 0.2168], ["Si", 0.875, 0.625, 0.2168], ["Si", 0.0, 0.25, 0.1734], ["Si", 0.25, 0.0, 0.1734], ["Si", 0.0, 0.75, 0.1734], ["Si", 0.25, 0.5, 0.1734], ["Si", 0.5, 0.25, 0.1734], ["Si", 0.75, 0.0, 0.1734], ["Si", 0.5, 0.75, 0.1734], ["Si", 0.75, 0.5, 0.1734], ["Si", 0.125, 0.125, 0.1301], ["Si", 0.375, 0.375, 0.1301], ["Si", 0.125, 0.625, 0.1301], ["Si", 0.375, 0.875, 0.1301], ["Si", 0.625, 0.125, 0.1301], ["Si", 0.875, 0.375, 0.1301], ["Si", 0.625, 0.625, 0.1301], ["Si", 0.875, 0.875, 0.1301], ["Si", 0.0025, 0.9988, 0.0855], ["Si", 0.2468, 0.252, 0.0851], ["Si", 0.0058, 0.4988, 0.0879], ["Si", 0.2483, 0.7505, 0.0864], ["Si", 0.5002, 0.9996, 0.0854], ["Si", 0.7519, 0.2494, 0.0878], ["Si", 0.5031, 0.5037, 0.086], ["Si", 0.7478, 0.7505, 0.0848], ["Si", 0.1324, 0.3878, 0.0404], ["Si", 0.3723, 0.1259, 0.0423], ["Si", 0.1191, 0.8658, 0.0414], ["Si", 0.3831, 0.6374, 0.043], ["Si", 0.631, 0.3763, 0.0444], ["Si", 0.8864, 0.1364, 0.0436], ["Si", 0.6289, 0.8807, 0.0391], ["Si", 0.8801, 0.6201, 0.0462], ["Si", 0.9614, 0.3084, 0.0026], ["Si", 0.2556, 0.9857, 0.0005], ["Si", 0.006, 0.7209, 0.9965], ["Si", 0.2935, 0.4903, 0.9987], ["Si", 0.5132, 0.2445, 0.0015], ["Si", 0.7384, 0.039, 0.001], ["Si", 0.4733, 0.7859, 0.9955], ["Si", 0.7948, 0.4628, 0.005], ["O", 0.4606, 0.0063, 0.4824], ["O", 0.0658, 0.8324, 0.6161], ["O", 0.9501, 0.3091, 0.6223], ["Mg", 0.3711, 0.8562, 0.8321], ["Mg", 0.0145, 0.1268, 0.734], ["O", 0.0231, 0.0046, 0.4889], ["Mg", 0.1778, 0.9285, 0.7553], ["Mg", 0.2667, 0.1483, 0.594], ["Mg", 0.8593, 0.6924, 0.7717], ["O", 0.0541, 0.1936, 0.8711], ["O", 0.8749, 0.4155, 0.704], ["Al", 0.0885, 0.7819, 0.8476], ["O", 0.1728, 0.4574, 0.8816], ["Mg", 0.8783, 0.404, 0.9126], ["O", 0.1939, 0.5608, 0.7339], ["O", 0.9916, 0.2938, 0.9517], ["O", 0.1851, 0.3061, 0.5689], ["Mg", 0.0515, 0.3789, 0.6696], ["Mg", 0.8616, 0.2202, 0.8426], ["O", 0.2421, 0.3977, 0.6587], ["O", 0.2809, 0.9808, 0.8679], ["Mg", 0.4704, 0.9939, 0.6399], ["O", 0.505, 0.4222, 0.6102], ["O", 0.4852, 0.9348, 0.7861], ["O", 0.0334, 0.9152, 0.8792], ["Mg", 0.5824, 0.857, 0.9002], ["O", 0.1842, 0.034, 0.9575], ["Al", 0.5135, 0.6042, 0.7315], ["O", 0.2941, 0.2519, 0.905], ["O", 0.5374, 0.9929, 0.6994], ["Mg", 0.4989, 0.1754, 0.7078], ["O", 0.932, 0.5208, 0.478], ["O", 0.7422, 0.4273, 0.5445], ["O", 0.0626, 0.5619, 0.662], ["Mg", 0.3322, 0.3626, 0.8541], ["O", 0.5903, 0.7349, 0.7102], ["Mg", 0.5153, 0.3213, 0.779], ["O", 0.9617, 0.5759, 0.9024], ["O", 0.7754, 0.5017, 0.9557], ["Mg", 0.4008, 0.7484, 0.666], ["Al", 0.5501, 0.7841, 0.5757], ["Mg", 0.3262, 0.4619, 0.6038], ["Mg", 0.1559, 0.9468, 0.6596], ["O", 0.9491, 0.7386, 0.8243], ["O", 0.8806, 0.2241, 0.774], ["O", 0.1798, 0.7215, 0.8914], ["Mg", 0.548, 0.4874, 0.5508], ["Mg", 0.8841, 0.8255, 0.6106], ["O", 0.7119, 0.1549, 0.5388], ["Mg", 0.3883, 0.1167, 0.8823], ["Mg", 0.09, 0.6435, 0.6073], ["Mg", 0.8873, 0.9156, 0.9224], ["O", 0.8674, 0.8692, 0.4497], ["O", 0.1495, 0.727, 0.5468], ["Al", 0.229, 0.5553, 0.6774], ["Al", 0.0297, 0.3552, 0.575], ["O", 0.6673, 0.8872, 0.5498], ["O", 0.3134, 0.0719, 0.7307], ["Mg", 0.1356, 0.1981, 0.9278], ["O", 0.7759, 0.0382, 0.9505], ["Mg", 0.891, 0.9009, 0.704], ["O", 0.4207, 0.2126, 0.825], ["O", 0.7196, 0.5641, 0.871], ["O", 0.7285, 0.6962, 0.4747], ["Mg", 0.2551, 0.2146, 0.682], ["O", 0.3208, 0.8214, 0.7256], ["O", 0.7087, 0.7592, 0.7985], ["Mg", 0.8047, 0.8669, 0.8358], ["O", 0.3945, 0.1632, 0.644], ["Mg", 0.5167, 0.4196, 0.6732], ["O", 0.6233, 0.0636, 0.6128], ["O", 0.3216, 0.8983, 0.6405], ["O", 0.7721, 0.979, 0.7415], ["Mg", 0.9682, 0.1242, 0.6271], ["Al", 0.6396, 0.4223, 0.8663], ["O", 0.6239, 0.259, 0.6698], ["Mg", 0.8023, 0.2916, 0.6683], ["O", 0.556, 0.7872, 0.6307], ["O", 0.5641, 0.495, 0.4803], ["Mg", 0.0477, 0.9062, 0.5514], ["O", 0.7629, 0.0587, 0.8259], ["O", 0.6305, 0.4186, 0.8107], ["O", 0.2024, 0.8035, 0.8059], ["O", 0.3035, 0.5324, 0.9479], ["O", 0.3575, 0.882, 0.9816], ["O", 0.1057, 0.2873, 0.7229], ["O", 0.4329, 0.2173, 0.5521], ["O", 0.7302, 0.2944, 0.8868], ["O", 0.1981, 0.3409, 0.8076], ["Mg", 0.8984, 0.5861, 0.6835], ["O", 0.2974, 0.784, 0.4752], ["Mg", 0.1184, 0.0463, 0.8459], ["Al", 0.7326, 0.0272, 0.5735], ["Al", 0.092, 0.3455, 0.8517], ["O", 0.7583, 0.8248, 0.894], ["Mg", 0.3263, 0.9285, 0.5131], ["Al", 0.1225, 0.5822, 0.9159], ["O", 0.7768, 0.8893, 0.6549], ["O", 0.0565, 0.9529, 0.7117], ["O", 0.1207, 0.6322, 0.453], ["O", 0.5493, 0.0347, 0.884], ["O", 0.2021, 0.0147, 0.5507], ["O", 0.1019, 0.6289, 0.973], ["Mg", 0.2831, 0.6839, 0.7648], ["Mg", 0.3108, 0.6664, 0.5245], ["O", 0.914, 0.7871, 0.9634], ["O", 0.9999, 0.5158, 0.5712], ["O", 0.2171, 0.2288, 0.4804], ["O", 0.8434, 0.73, 0.7131], ["Mg", 0.5622, 0.0787, 0.8201], ["O", 0.6219, 0.1296, 0.0054], ["Mg", 0.7415, 0.4336, 0.759], ["O", 0.4499, 0.6302, 0.7817], ["O", 0.3764, 0.37, 0.4525], ["Al", 0.7375, 0.7547, 0.5268], ["O", 0.2681, 0.6398, 0.6266], ["O", 0.6167, 0.1399, 0.4497], ["Mg", 0.5882, 0.6497, 0.826], ["O", 0.1419, 0.1192, 0.6412], ["O", 0.4026, 0.8051, 0.5548], ["Mg", 0.7052, 0.0481, 0.6735], ["O", 0.8822, 0.734, 0.5497], ["O", 0.5235, 0.7375, 0.9501], ["Mg", 0.3158, 0.3328, 0.5238], ["Mg", 0.0992, 0.1493, 0.5172], ["Al", 0.695, 0.7514, 0.6656], ["O", 0.124, 0.0746, 0.7866], ["O", 0.525, 0.2459, 0.9492], ["Mg", 0.1972, 0.8948, 0.9142], ["Al", 0.7622, 0.113, 0.7712], ["Mg", 0.4292, 0.6254, 0.9083], ["O", 0.8833, 0.5207, 0.7807], ["O", 0.9375, 0.3843, 0.8491], ["Mg", 0.7466, 0.499, 0.483], ["Mg", 0.8145, 0.5589, 0.5813], ["O", 0.3849, 0.3031, 0.7352], ["O", 0.9595, 0.2597, 0.5357], ["Mg", 0.9736, 0.3781, 0.7574], ["O", 0.4783, 0.7469, 0.8652], ["O", 0.7741, 0.3131, 0.4709], ["Mg", 0.5463, 0.1405, 0.514], ["O", 0.4804, 0.453, 0.8844], ["O", 0.7928, 0.6477, 0.6347], ["O", 0.8918, 0.0001, 0.5832], ["Mg", 0.2772, 0.1778, 0.7812], ["O", 0.4033, 0.5772, 0.6904], ["Al", 0.8033, 0.2832, 0.5263], ["Mg", 0.2526, 0.8111, 0.5936], ["Mg", 0.6531, 0.1521, 0.9179], ["Mg", 0.2377, 0.3982, 0.7479], ["Mg", 0.8923, 0.5591, 0.8423], ["Mg", 0.8041, 0.6592, 0.9202], ["Mg", 0.4019, 0.3665, 0.9338], ["Al", 0.416, 0.9497, 0.7343], ["O", 0.8705, 0.1276, 0.6798], ["Mg", 0.0175, 0.6281, 0.5211], ["O", 0.6135, 0.1752, 0.7642], ["O", 0.6332, 0.6554, 0.5548], ["O", 0.3898, 0.3718, 0.997], ["O", 0.5998, 0.4708, 0.7261], ["Mg", 0.5305, 0.236, 0.61], ["O", 0.3602, 0.5031, 0.5417], ["Mg", 0.6402, 0.8589, 0.7538]]}, "structure_after_r2scan": {"lattice_angstrom": [[10.88, 0.0, 0.0], [0.0, 10.88, 0.0], [0.0, 0.0, 31.365]], "sites_fractional": [["Si", 0.9771, 0.9675, 0.4408], ["Si", 0.2653, 0.2694, 0.4342], ["Si", 0.0085, 0.5303, 0.433], ["Si", 0.2294, 0.7238, 0.4328], ["Si", 0.5092, 0.0246, 0.4345], ["Si", 0.7235, 0.2293, 0.4287], ["Si", 0.4858, 0.4652, 0.4358], ["Si", 0.7689, 0.7627, 0.4312], ["Si", 0.1178, 0.3763, 0.3934], ["Si", 0.3682, 0.1256, 0.3899], ["Si", 0.1213, 0.8727, 0.3927], ["Si", 0.3762, 0.6151, 0.3927], ["Si", 0.6192, 0.3704, 0.3862], ["Si", 0.8764, 0.1154, 0.394], ["Si", 0.6186, 0.8744, 0.3935], ["Si", 0.8742, 0.6284, 0.3859], ["Si", 0.997, 0.2469, 0.3493], ["Si", 0.2457, 0.9967, 0.3479], ["Si", 0.0021, 0.7533, 0.3456], ["Si", 0.2475, 0.4966, 0.348], ["Si", 0.4943, 0.2452, 0.3451], ["Si", 0.748, 0.997, 0.3485], ["Si", 0.4968, 0.7469, 0.3489], ["Si", 0.7479, 0.4982, 0.346], ["Si", 0.125, 0.125, 0.3035], ["Si", 0.375, 0.375, 0.3035], ["Si", 0.125, 0.625, 0.3035], ["Si", 0.375, 0.875, 0.3035], ["Si", 0.625, 0.125, 0.3035], ["Si", 0.875, 0.375, 0.3035], ["Si", 0.625, 0.625, 0.3035], ["Si", 0.875, 0.875, 0.3035], ["Si", 0.0, 0.0, 0.2602], ["Si", 0.25, 0.25, 0.2602], ["Si", 0.0, 0.5, 0.2602], ["Si", 0.25, 0.75, 0.2602], ["Si", 0.5, 0.0, 0.2602], ["Si", 0.75, 0.25, 0.2602], ["Si", 0.5, 0.5, 0.2602], ["Si", 0.75, 0.75, 0.2602], ["Si", 0.125, 0.375, 0.2168], ["Si", 0.375, 0.125, 0.2168], ["Si", 0.125, 0.875, 0.2168], ["Si", 0.375, 0.625, 0.2168], ["Si", 0.625, 0.375, 0.2168], ["Si", 0.875, 0.125, 0.2168], ["Si", 0.625, 0.875, 0.2168], ["Si", 0.875, 0.625, 0.2168], ["Si", 0.0, 0.25, 0.1734], ["Si", 0.25, 0.0, 0.1734], ["Si", 0.0, 0.75, 0.1734], ["Si", 0.25, 0.5, 0.1734], ["Si", 0.5, 0.25, 0.1734], ["Si", 0.75, 0.0, 0.1734], ["Si", 0.5, 0.75, 0.1734], ["Si", 0.75, 0.5, 0.1734], ["Si", 0.125, 0.125, 0.1301], ["Si", 0.375, 0.375, 0.1301], ["Si", 0.125, 0.625, 0.1301], ["Si", 0.375, 0.875, 0.1301], ["Si", 0.625, 0.125, 0.1301], ["Si", 0.875, 0.375, 0.1301], ["Si", 0.625, 0.625, 0.1301], ["Si", 0.875, 0.875, 0.1301], ["Si", 0.0037, 0.9966, 0.0849], ["Si", 0.244, 0.2534, 0.0854], ["Si", 0.0016, 0.5053, 0.086], ["Si", 0.2508, 0.7491, 0.0876], ["Si", 0.4995, 0.9983, 0.086], ["Si", 0.7528, 0.2467, 0.0883], ["Si", 0.502, 0.503, 0.0871], ["Si", 0.7496, 0.7497, 0.0849], ["Si", 0.1277, 0.3871, 0.0403], ["Si", 0.3675, 0.1222, 0.0446], ["Si", 0.1255, 0.8626, 0.0424], ["Si", 0.3828, 0.6344, 0.0444], ["Si", 0.6302, 0.3763, 0.0472], ["Si", 0.8851, 0.1336, 0.0433], ["Si", 0.6267, 0.8763, 0.0407], ["Si", 0.8766, 0.6275, 0.0415], ["Si", 0.9532, 0.3092, 0.0035], ["Si", 0.2592, 0.9813, 0.0], ["Si", 0.0158, 0.729, 0.9935], ["Si", 0.296, 0.4835, 0.0008], ["Si", 0.5089, 0.2431, 0.0047], ["Si", 0.7299, 0.0378, 0.0023], ["Si", 0.4753, 0.7791, 0.9968], ["Si", 0.7854, 0.4627, 0.0045], ["O", 0.457, 0.0038, 0.4827], ["O", 0.055, 0.817, 0.6158], ["O", 0.9405, 0.289, 0.6202], ["Mg", 0.3343, 0.847, 0.8353], ["Mg", 0.9948, 0.1127, 0.7288], ["O", 0.028, 0.9983, 0.4875], ["Mg", 0.1508, 0.9147, 0.7561], ["Mg", 0.2412, 0.1188, 0.5997], ["Mg", 0.8208, 0.6767, 0.7709], ["O", 0.0609, 0.1889, 0.8748], ["O", 0.8632, 0.4013, 0.7004], ["Al", 0.0558, 0.7751, 0.8436], ["O", 0.144, 0.4496, 0.8838], ["Mg", 0.8596, 0.3854, 0.9134], ["O", 0.1738, 0.5471, 0.7346], ["O", 0.9799, 0.2893, 0.9525], ["O", 0.1749, 0.2679, 0.5668], ["Mg", 0.0356, 0.3679, 0.6682], ["Mg", 0.7879, 0.2427, 0.8345], ["O", 0.2253, 0.3875, 0.657], ["O", 0.2399, 0.9673, 0.87], ["Mg", 0.4602, 0.9775, 0.6387], ["O", 0.4977, 0.4117, 0.6161], ["O", 0.4509, 0.9199, 0.7872], ["O", 0.9852, 0.9102, 0.871], ["Mg", 0.5582, 0.8542, 0.9015], ["O", 0.1824, 0.0291, 0.9585], ["Al", 0.4962, 0.5879, 0.7335], ["O", 0.2912, 0.2459, 0.9092], ["O", 0.5147, 0.9707, 0.6998], ["Mg", 0.4784, 0.1536, 0.7081], ["O", 0.9296, 0.5128, 0.4765], ["O", 0.7385, 0.4075, 0.5446], ["O", 0.0479, 0.5523, 0.6622], ["Mg", 0.3093, 0.3486, 0.8564], ["O", 0.5719, 0.7166, 0.7108], ["Mg", 0.4951, 0.3038, 0.7782], ["O", 0.9222, 0.5654, 0.9008], ["O", 0.7504, 0.4929, 0.9553], ["Mg", 0.3896, 0.7349, 0.6674], ["Al", 0.5424, 0.7604, 0.5765], ["Mg", 0.3273, 0.4652, 0.608], ["Mg", 0.1436, 0.923, 0.6621], ["O", 0.9207, 0.72, 0.8214], ["O", 0.8377, 0.2266, 0.7688], ["O", 0.1361, 0.7169, 0.8889], ["Mg", 0.5374, 0.4469, 0.552], ["Mg", 0.8714, 0.8074, 0.6111], ["O", 0.7166, 0.1305, 0.5352], ["Mg", 0.3551, 0.0998, 0.8827], ["Mg", 0.0803, 0.6298, 0.6077], ["Mg", 0.8605, 0.9118, 0.9209], ["O", 0.869, 0.8637, 0.4484], ["O", 0.1417, 0.7138, 0.5461], ["Al", 0.2121, 0.5437, 0.6785], ["Al", 0.0244, 0.3344, 0.5741], ["O", 0.6592, 0.8665, 0.5513], ["O", 0.292, 0.0626, 0.7303], ["Mg", 0.1314, 0.1975, 0.9307], ["O", 0.7523, 0.0319, 0.9508], ["Mg", 0.8699, 0.8846, 0.7042], ["O", 0.3906, 0.1977, 0.8242], ["O", 0.6828, 0.5562, 0.8636], ["O", 0.7259, 0.6891, 0.4743], ["Mg", 0.2405, 0.2048, 0.6827], ["O", 0.2943, 0.8085, 0.7244], ["O", 0.6822, 0.7629, 0.7986], ["Mg", 0.7896, 0.8611, 0.8362], ["O", 0.3804, 0.1482, 0.6412], ["Mg", 0.4913, 0.396, 0.6793], ["O", 0.6117, 0.0526, 0.6105], ["O", 0.31, 0.8867, 0.6401], ["O", 0.7501, 0.9691, 0.7393], ["Mg", 0.9549, 0.104, 0.6274], ["Al", 0.6146, 0.4087, 0.865], ["O", 0.6109, 0.236, 0.6722], ["Mg", 0.7887, 0.2751, 0.6671], ["O", 0.5442, 0.7673, 0.6313], ["O", 0.5615, 0.4877, 0.4787], ["Mg", 0.0416, 0.8919, 0.5527], ["O", 0.7318, 0.0563, 0.8245], ["O", 0.6364, 0.3506, 0.8133], ["O", 0.1754, 0.7921, 0.8045], ["O", 0.3142, 0.5236, 0.951], ["O", 0.368, 0.8828, 0.9841], ["O", 0.0897, 0.2754, 0.7225], ["O", 0.4703, 0.2558, 0.5461], ["O", 0.707, 0.2923, 0.8912], ["O", 0.1766, 0.3334, 0.8081], ["Mg", 0.884, 0.5737, 0.6838], ["O", 0.2962, 0.7731, 0.475], ["Mg", 0.0838, 0.0421, 0.8448], ["Al", 0.724, 0.0087, 0.5728], ["Al", 0.0691, 0.3352, 0.8523], ["O", 0.7341, 0.8121, 0.8954], ["Mg", 0.3271, 0.9139, 0.5139], ["Al", 0.0814, 0.5781, 0.9122], ["O", 0.7598, 0.8761, 0.654], ["O", 0.0347, 0.9332, 0.7114], ["O", 0.1204, 0.6251, 0.4497], ["O", 0.522, 0.028, 0.8848], ["O", 0.2011, 0.9967, 0.5516], ["O", 0.0853, 0.6165, 0.9693], ["Mg", 0.2624, 0.6722, 0.765], ["Mg", 0.3039, 0.6527, 0.5249], ["O", 0.9732, 0.8313, 0.9589], ["O", 0.9988, 0.4957, 0.5712], ["O", 0.2221, 0.2212, 0.4803], ["O", 0.8164, 0.7151, 0.712], ["Mg", 0.5326, 0.0655, 0.8195], ["O", 0.6188, 0.1314, 0.0121], ["Mg", 0.7277, 0.3946, 0.757], ["O", 0.43, 0.6164, 0.7833], ["O", 0.373, 0.3696, 0.4482], ["Al", 0.7282, 0.7352, 0.528], ["O", 0.2571, 0.6311, 0.6283], ["O", 0.6131, 0.1348, 0.447], ["Mg", 0.559, 0.6621, 0.8265], ["O", 0.1242, 0.0985, 0.6456], ["O", 0.3964, 0.7885, 0.555], ["Mg", 0.69, 0.0367, 0.6736], ["O", 0.8728, 0.7111, 0.5502], ["O", 0.522, 0.7264, 0.9512], ["Mg", 0.3111, 0.3212, 0.5273], ["Mg", 0.1037, 0.1402, 0.5183], ["Al", 0.6831, 0.7346, 0.667], ["O", 0.0944, 0.0647, 0.785], ["O", 0.5236, 0.2418, 0.9531], ["Mg", 0.1342, 0.8876, 0.9164], ["Al", 0.7332, 0.101, 0.7692], ["Mg", 0.4172, 0.6163, 0.91], ["O", 0.8545, 0.5046, 0.7782], ["O", 0.9133, 0.3676, 0.8486], ["Mg", 0.7425, 0.4869, 0.4847], ["Mg", 0.8058, 0.5394, 0.5823], ["O", 0.3687, 0.2936, 0.7309], ["O", 0.957, 0.2468, 0.5325], ["Mg", 0.9576, 0.3687, 0.7552], ["O", 0.4498, 0.7444, 0.8678], ["O", 0.77, 0.3032, 0.4704], ["Mg", 0.5521, 0.1401, 0.5117], ["O", 0.46, 0.4424, 0.8819], ["O", 0.7832, 0.6353, 0.634], ["O", 0.8832, 0.9815, 0.5827], ["Mg", 0.2482, 0.1642, 0.7818], ["O", 0.3856, 0.561, 0.6925], ["Al", 0.8007, 0.2653, 0.5255], ["Mg", 0.2446, 0.7971, 0.5937], ["Mg", 0.632, 0.1437, 0.9172], ["Mg", 0.2217, 0.3864, 0.7487], ["Mg", 0.8673, 0.5426, 0.8394], ["Mg", 0.7577, 0.6375, 0.914], ["Mg", 0.4005, 0.3587, 0.9355], ["Al", 0.3884, 0.9362, 0.7345], ["O", 0.8576, 0.1131, 0.6792], ["Mg", 0.0093, 0.6123, 0.5228], ["O", 0.5802, 0.1504, 0.7621], ["O", 0.6244, 0.6328, 0.5541], ["O", 0.3878, 0.3618, 0.0011], ["O", 0.5767, 0.4493, 0.7326], ["Mg", 0.5221, 0.2272, 0.6114], ["O", 0.3476, 0.4911, 0.5446], ["Mg", 0.6125, 0.8544, 0.7518]]}, "definitions": "The barrier for holes is the channel's valence edge less the insulator's, and that for electrons is the insulator's conduction edge less the channel's. By our own rule, the glass's valence edge passes over one filled level for every 20 anions, which in oxides usually puts it 0.2 to 0.7 eV under the highest, and with nitrogen can put it further. Its conduction edge passes over up to as many empty levels that are spread over fewer than ten atoms.", "run_times": ["r²SCAN and HSE06 on the channel's crystal in our DFT code (8 atoms): 26 s on 16 vCPUs (Intel Xeon).", "melt, quench and vibrations of the glass with PET-MAD, 6 runs (126 atoms): 2,616 to 4,400 s each on 4 vCPUs (AMD EPYC).", "r²SCAN relaxation of the glass in our DFT code, 6 runs (126 atoms): 61 to 354 s each on 16 vCPUs (AMD EPYC, Intel Xeon).", "levels of the glass in our DFT code, once with HSE06 and twice with dielectric-dependent PBE0, 6 runs (126 atoms): 252 to 393 s each on 16 vCPUs (AMD EPYC, Intel Xeon).", "melt and quench of the insulator on the channel with PET-MAD, 10 runs (251 atoms): 1,378 to 1,788 s each on 16 vCPUs (AMD EPYC).", "r²SCAN relaxation of the stack in our DFT code, 10 runs (251 atoms): 93 to 229 s each on 16 vCPUs (AMD EPYC, Intel Xeon)."]}